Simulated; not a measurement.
{"formula": "Ti2Ni", "space_group": "Fd-3m", "property": "orbital make-up of the electronic states", "method": {"name": "r²SCAN, with Löwdin's projections of the states", "program": "our DFT code", "known_error": "In our tests on 61 crystals, our DFT code and VASP agreed within 0.05 eV on a centre and 1 point on a share nine times in ten, but another choice of orbitals often changes a share by 10 to 60% of itself, and typically moves a centre by 0.1 eV, or by 0.3 for an early metal's d and 0.7 for a metal's p."}, "notes": ["Our DFT code projects the states on free atoms' orbitals, made orthogonal by Löwdin's method, and our own script averages over energy, so counts and shares are approximate.", "A shell's centre is the mean energy of the middle 80% of its filled states, over all its element's atoms, and its marks are the means around their 10% and 90% points. Its count includes its share of the bonds, so a formally empty shell has one too.", "Energies are from the Fermi level, and states are counted down to −12 eV, or −17 for Ti 3d. A shell may have gaps between its marks, so its centre is a mean and needn't be a level. Weight in a distant band can pull a mark far out, and the centre too.", "Densities of states are of both spins, and are converged to about 5%, except beside narrow peaks and in dips. Those at the Fermi level are averaged over about 0.1 eV, so beside a steep edge they take in its tail.", "The rest of the states lies in shells that aren't named, such as most elements' outer s, or in no orbital, as between the atoms. Most metals' empty p shells aren't projected on, so their neighbours' counts and shares take in part of that weight."], "caution": "The crystal's structure or ground state is in some doubt; see the notes after the results.", "structure": {"origin_choice": 2, "cell": {"a": 11.24}, "sites": [["Ti", "16c", 0, 0, 0], ["Ti", "48f", 0.4385, 0.125, 0.125], ["Ni", "32e", 0.2165, 0.2165, 0.2165]], "relaxed_in": "r²SCAN", "starting_structure": "a measured one from the Crystallography Open Database"}, "values": {"filled_shells": {"Ti 3d": {"electrons_per_atom": 2.9, "centre_eV": -1.75, "lower_mark_eV": -3.7, "upper_mark_eV": -0.2}, "Ni 3d": {"electrons_per_atom": 8.8, "centre_eV": -2.65, "lower_mark_eV": -3.5, "upper_mark_eV": -1.5}}, "states_at_the_fermi_level_per_eV_per_atom": 1.07, "mean_states_per_eV_per_atom_in_ranges_from_the_fermi_level": {"−1.5 to 0 eV": 0.92, "−0.3 to 0 eV": 1.12, "0 to 0.3 eV": 1.19, "0 to 1.5 eV": 1.31}, "shares_at_the_fermi_level_percent": {"Ti 3d": 73, "Ni 3d": 15, "the rest": 12}, "states_at_the_fermi_level_per_eV_per_atom_of_its_element": {"Ti 3d": 1.18, "Ni 3d": 0.48}}, "ground_state": {"method": "r²SCAN", "program": "our DFT code", "energy_above_hull_meV_per_atom": 0, "magnetic_order": "ferromagnetic", "kind_of_order_is_decided_in_this_method": false}, "notes_on_the_results": {"notes": ["Within 1.5 eV of the Fermi level the density of states, per eV and atom and averaged over about 0.1 eV, is highest (2.11) at +0.40 eV. It stays above half of that from +0.12 to +0.62 eV. Within 1.5 eV of the Fermi level it is lowest (0.72) at −0.60 eV.", "The remaining notes are on the crystal's structure and ground state.", "The magnetic order is undecided, since the lowest states are too close to rank with confidence. DFT often gives a metal weak moments that the real one lacks, so this one's may not be real."]}, "run_times": {"this_property": ["Our DFT code, r²SCAN single point with density of states (24 atoms, 6×6×6 k-mesh, 10×10×10 k-mesh for the density of states, spin-polarised): 44 s on 16 vCPUs (AMD EPYC)."]}}